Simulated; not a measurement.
{"formula": "MgHfF6", "space_group": "Fm-3m", "property": "orbital make-up of the electronic states", "method": {"name": "r²SCAN, with Löwdin's projections of the states", "program": "our DFT code", "known_error": "In our tests on 61 crystals, our DFT code and VASP agreed within 0.05 eV on a centre and 1 point on a share nine times in ten, but another choice of orbitals often changes a share by 10 to 60% of itself, and typically moves a centre by 0.1 eV, or by 0.3 for an early metal's d and 0.7 for a metal's p."}, "notes": ["Our DFT code projects the states on free atoms' orbitals, made orthogonal by Löwdin's method, and our own script averages over energy, so counts and shares are approximate.", "A shell's centre is the mean energy of the middle 80% of its filled states, over all its element's atoms, and its marks are the means around their 10% and 90% points. Its count includes its share of the bonds, so a formally empty shell has one too.", "What a shell has below the lowest energy that is counted, as in the 2s bands of N, O and F, is left out, so its count can be short.", "Energies are from the valence-band top, and states are counted down to −12 eV. A shell may have gaps between its marks, so its centre is a mean and needn't be a level. Weight in a distant band can pull a mark far out, and the centre too.", "The shares of the highest filled and the lowest empty state are means over any states that are degenerate with them. Those within 0.3 eV can differ, since a flatter band nearby can outweigh that state.", "The rest of the states lies in shells that aren't named, such as most elements' outer s, or in no orbital, as between the atoms. At the lowest empty state it is so large that the named shells are a poor description. Most metals' empty p shells aren't projected on, so their neighbours' counts and shares take in part of that weight.", "These states are calculated without spin–orbit coupling, which would split Hf 5d.", "The remaining notes are on the crystal's structure and ground state.", "The gap of a halide in r²SCAN is typically 25 to 35% too narrow, by our tests."], "structure": {"cell": {"a": 7.952}, "sites": [["Mg", "4a", 0, 0, 0], ["Hf", "4b", 0.5, 0.5, 0.5], ["F", "24e", 0.2486, 0, 0]], "relaxed_in": "r²SCAN", "starting_structure": "a calculated one, made by putting other elements into a structure from the Materials Project or the Crystallography Open Database and relaxing it with the learned potential PET-OMat"}, "values": {"filled_shells": {"Hf 5d": {"electrons_per_atom": 1.4, "centre_eV": -2.26, "lower_mark_eV": -3.3, "upper_mark_eV": -1.4}, "F 2p": {"electrons_per_atom": 5.6, "centre_eV": -1.33, "lower_mark_eV": -3.0, "upper_mark_eV": -0.3}}, "shares_within_0.3_eV_of_the_valence_band_top_percent": {"F 2p": 100}, "shares_within_0.3_eV_of_the_conduction_band_bottom_percent": {"Hf 5d": 78, "F 2p": 15, "the rest": 8}, "shares_of_the_highest_filled_state_percent": {"F 2p": 100}, "shares_of_the_lowest_empty_state_percent": {"the rest": 100}}, "ground_state": {"method": "r²SCAN", "program": "our DFT code", "energy_above_hull_meV_per_atom": 0, "magnetic_order": "none"}, "run_times": {"this_property": ["Our DFT code, r²SCAN single point with density of states (8 atoms, 6×6×6 k-mesh, 12×12×12 k-mesh for the density of states): 11 s on 4 vCPUs (AMD EPYC)."]}}